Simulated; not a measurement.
{"formula": "La4GeAsSe2", "space_group": "P2/m", "property": "surface energy and work function", "of": {"face": "(1 0 0)", "termination": "half a plane of Se, with 2 La at 1.85 Å beneath it as cut"}, "method": {"name": "r²SCAN+rVV10 on a slab", "program": "dft", "known_error": "In our r²SCAN tests, work functions were 0.2 eV too low on average and up to 0.7 (37 faces of 16 crystals), and five elements' mean surface energies within 21% of measurement; compounds' are untested."}, "notes": ["The surface stress is rough: in our test on one face of a metal, it went from 0.8 to 1.9 N/m with the mesh and the thickness.", "The cut leaves half of one plane on each side, and a face that ends in a whole plane can have very different values.", "The cut breaks 18.2 La–Se (3.11 to 3.14 Å) bonds per nm², for the two new faces together.", "The slab is bare and stoichiometric. A learned potential (PET-OMat) chose its cut and starting positions, from which r²SCAN+rVV10 relaxed it. A reconstruction may have been missed, and no other thickness was tried."], "caution": "Some of these results are doubtful; see the notes after them.", "values": {"surface_energy_J_per_m2": 1.17, "work_function_eV": 4.08, "tensile_surface_stress_averaged_over_directions_N_per_m": -0.3, "outer_atoms_move_out_from_slab_middle_A": {"Se": -0.21}}, "structure": {"cell": {"a": 7.547, "b": 4.36, "c": 7.55, "beta": 109.51}, "sites": [["La", "2m", 0.2399, 0, 0.7487], ["La", "2n", 0.2407, 0.5, 0.2455], ["Ge", "1a", 0, 0, 0], ["As", "1f", 0, 0.5, 0.5], ["Se", "1e", 0.5, 0.5, 0], ["Se", "1g", 0.5, 0, 0.5]], "relaxed_in": "r²SCAN+rVV10", "starting_structure": "a calculated one from the Alexandria database", "slab": {"atoms": 32, "thickness_A": 14.2, "surface_cell": {"a": 7.55, "b": 8.72, "gamma": 90.0}}}, "ground_state": {"method": "r²SCAN+rVV10", "program": "dft", "energy_above_hull_meV_per_atom": 2, "magnetic_order": "none"}, "notes_on_the_results": {"notes": ["Those differ slightly, which adds to the error of any difference between the runs, and can by itself fail a check."]}, "run_times": {"this_property": ["The learned potential PET-OMat, first guess at the structure, which DFT may not use (8 atoms): 8 s on 4 vCPUs (AMD EPYC).", "The learned potential PET-OMat, screening and relaxations of candidate slabs, 4 runs (at most 112 atoms): from 40 s (1 face) to 95 s (14 faces) on 16 vCPUs (AMD EPYC), summing to 3.8 min.", "r²SCAN+rVV10 relaxation in a fixed cell, 3 runs (cell with vacuum, 4 steps): from 77 s to 94 s (both of those: 32 atoms, 25 k-points) on 16 vCPUs (Intel Xeon), summing to 4.2 min.", "r²SCAN+rVV10 single point, 7 runs: from 15 s (8 atoms, 1,001 k-points) to 3.3 min (32 atoms, 56 k-points, cell with vacuum) on 16 vCPUs, summing to 8.1 min.", "r²SCAN+rVV10 relaxation in a fixed cell (16 atoms, 45 k-points, cell with vacuum, 7 steps): 5.9 min on 16 vCPUs (Intel Xeon).", "r²SCAN+rVV10 single point (16 atoms, 104 k-points, cell with vacuum): 1.8 min on 16 vCPUs (Intel Xeon).", "Together these used 6.3 vCPU-hours.", "These runs were for 4 cuts of its faces together."]}}